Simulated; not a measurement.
{"formula": "Zr2Ti3Ni4", "space_group": "P2_1/c", "property": "electric field gradients and quadrupole couplings", "method": {"name": "r²SCAN", "program": "our DFT code", "known_error": "In our tests on 74 crystals, 83 quadrupole couplings of various elements lay typically 10% from the measured ones, and within 25% four times in five, though small ones can be far off."}, "notes": ["The gradients are for atoms at rest. Vzz is the tensor's principal value of largest size. A coupling is the size of eQVzz/h, for the isotope's tabulated quadrupole moment Q (Stone, IAEA, INDC(NDS)-0833, 2021). A site's number counts its element's sites in the structure's order."], "caution": "Some of these results are doubtful; see the notes after them.", "values": {"sites": {"Zr": {"Vzz_1e21_V_per_m2": -2.16, "asymmetry": 0.51, "isotope": "91Zr", "quadrupole_coupling_size_MHz": 9.17, "highest_NQR_line_MHz": 2.63}, "Ti1": {"Vzz_1e21_V_per_m2": 1.29, "asymmetry": 0.86, "Vzz_axis": "at 89° to its shortest bond (to Ni)", "isotope": "49Ti", "quadrupole_coupling_size_MHz": 7.7, "highest_NQR_line_MHz": 1.52}, "Ti2": {"Vzz_1e21_V_per_m2": -1.87, "asymmetry": 0.89, "Vzz_axis": "at 86° to its shortest bond (to Ni)", "isotope": "49Ti", "quadrupole_coupling_size_MHz": 11.1, "highest_NQR_line_MHz": 2.19}, "Ni1": {"Vzz_1e21_V_per_m2": 5.28, "asymmetry": 0.49, "isotope": "61Ni", "quadrupole_coupling_size_MHz": 20.7, "highest_NQR_line_MHz": 10.7}, "Ni2": {"Vzz_1e21_V_per_m2": 4.87, "asymmetry": 0.54, "isotope": "61Ni", "quadrupole_coupling_size_MHz": 19.1, "highest_NQR_line_MHz": 9.99}}}, "structure": {"cell": {"a": 7.476, "b": 5.996, "c": 6.542, "beta": 109.31}, "sites": [["Zr", "4e", 0.3069, 0.171, 0.4341], ["Ti", "2a", 0, 0, 0], ["Ti", "4e", 0.2617, 0.6706, 0.2746], ["Ni", "4e", -0.0007, 0.1254, 0.6375], ["Ni", "4e", 0.4364, 0.5444, 0.6536]], "relaxed_in": "r²SCAN", "starting_structure": "a calculated one from the Alexandria database"}, "ground_state": {"method": "r²SCAN", "program": "our DFT code", "energy_above_hull_meV_per_atom": 43, "magnetic_order": "none"}, "notes_on_the_results": {"notes": ["The gradient at Ni1 and Ni2 is less sure than the known error says. In our repeats of gradients over 0.3 × 10²¹ V/m² that passed our other checks, our DFT code's and VASP's sizes differed by over a quarter at 17 of 48 sites of Ni and 12 of 44 of Ir, against 4% of all others.", "At Zr, Ni1 and Ni2, a coarser mesh of k-points may change the gradient by up to a quarter, or by 0.04 × 10²¹ V/m² where it is small.", "Where the asymmetry is near 1, Vzz's sign and axis say little."]}, "run_times": {"this_property": ["Our DFT code, r²SCAN single point with electric field gradients, 2 runs (18 atoms): 50 s (336 k-points) and 76 s (672 k-points) on 16 vCPUs (Intel Xeon)."]}}